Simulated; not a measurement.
{"material": "Cmcm Nb₂B₃(010) on Pm-3m TiRe(110)", "family": "joints between two conductors", "design": {"substrate": "TiRe", "film": "Nb2B3", "fit": 1}, "method": "One abrupt interface between two stoichiometric slabs in vacuum, at 0 K, with the film strained to the substrate. Indices are on the axes of each space group's standard setting. Each crystal was relaxed beforehand in r²SCAN+rVV10 in VASP. The learned potential PET-MAD ranked its faces and endings, and with D3 chose the arrangement, and but for magnetic metals and some other magnets set the film's thinning and inner displacements and each slab's far face, which DFT holds as they are. r²SCAN+rVV10 in our DFT code (PAW, 480 eV, dipole correction) relaxed up to 6 Å on each side of the interface, and the same atoms of each slab alone, for up to three pairs of endings. The values are those of the pair with the highest work of separation less the cost of its two cuts, which is the potential's less what the bare slabs gain in DFT.", "check_against_measurements": {"summary": "The works were compared with published values for 30 pairs. The 6 pairs of solid elements, whose values rest on estimated surface energies, were 0.27 J/m² off (root mean square), but the 24 of a metal on a carbide, nitride or boride, mostly measured as liquid drops and then raised by 28% (the median by which the solid metals' calculated surface energies exceed their liquids' measured surface tensions), were 1.3 J/m² too high on average, and their differences hardly beat predicting none (1.15 against 1.26 J/m²). The work functions of 41 faces, nearly all of elements, were 0.31 eV off, and 0.11 eV too low on average. Works between other compounds, and the distance, are unchecked. About a fifth of the library was added after this comparison: most of its magnets, ordered alloys and semimetals, every crystal of over 24 atoms, and those with Pr, Nd or a noble gas.", "properties": {"work of separation": {"bar": "missed, with an error in a change of 1.18 J/m², against a bar of 0.45 and 1.44 for predicting no change", "least_change_taken_as_resolved": "1.45 J/m²"}, "contact potential": {"bar": "missed, with an error in a change of 0.41 eV, against a bar of 0.30 and 0.82 for predicting no change", "least_change_taken_as_resolved": "0.45 eV"}}}, "warnings": ["Nothing tests how far the two crystals would react in time, or whether this interface could be grown. Other faces, endings or oxygen contents can give very different values."], "substrate": {"formula": "TiRe", "space_group": "Pm-3m", "lattice_lengths_A": [3.097, 3.097, 3.097], "face": "(110)", "cells_in_the_ending": 1, "outer_planes_before_relaxing": "TiRe, TiRe at 2.2 Å", "on_the_relaxed_bare_face": "each element's outermost atom lies at a depth of 0.0 Å for Re and 0.0 Å for Ti", "bare_work_function_eV": 4.81}, "film": {"formula": "Nb2B3", "space_group": "Cmcm", "lattice_lengths_A": [3.302, 19.476, 3.123], "face": "(010)", "cells_in_the_ending": 1, "outer_planes_before_relaxing": "Nb, B at 0.7 Å, B at 1.7 Å, Nb at 2.6 Å", "on_the_relaxed_bare_face": "each element's outermost atom lies at a depth of 0.0 Å for Nb and 0.7 Å for B", "note": "The lattice lengths are the unstrained crystal's, and the bare levels the strained film's.", "bare_work_function_eV": 4.17}, "fit": "4 cells of Nb₂B₃(010) on 3 of TiRe(110), with [001] along [001], in 40.7 Å² and 116 atoms; the film is strained by −0.5% and −0.8% in the plane and +0.5% along its normal", "values": {"work_of_separation_J_per_m2": 4.54, "shortest_distance_across_A": 2.56, "contact_potential_eV": -0.64}, "standard_errors": {}, "definitions": {"work_of_separation_J_per_m2": "The energy to part the interface into two relaxed slabs, with the film still strained.", "shortest_distance_across_A": "The shortest distance between an atom of the substrate and one of the film.", "contact_potential_eV": "The film's work function less the substrate's, on the bare faces that join."}, "search": ["the learned potential PET-MAD, with D3's dispersion, relaxed 32 placings, and has a work of separation of 5.21 J/m² for this one", "TiRe ends, before relaxing and in one cell of its face, in TiRe, TiRe at 2.2 Å", "Nb₂B₃ ends, before relaxing and in one cell of its face, in Nb, B at 0.7 Å, B at 1.7 Å, Nb at 2.6 Å"], "other_endings": [], "bonding": "shortest distance across 2.56 Å (Nb–Re, the film's atom first); contacts within 1.17 times their covalent radii and 0.7 Å of both atoms' shortest: Nb–Re 14.7 per nm² at 2.56–3.37 Å, Nb–Ti 14.7 per nm² at 2.72–3.41 Å", "structure": {"cell_A": [[3.097, 0.0, 0.0], [0.0, 13.139, 0.0], [0.0, 0.0, 44.8]], "symbols": "Ti Re Ti Re Ti Re Ti Re Ti Re Ti Re Ti Re Ti Re Ti Re Ti Re Ti Re Ti Re Ti Re Ti Re Ti Re Ti Re Ti Re Ti Re Nb B B Nb B B Nb B B Nb Nb B B Nb B B Nb B B Nb Nb B B Nb B B Nb B B Nb Nb B B Nb B B Nb B B Nb Nb B B Nb B B Nb B B Nb Nb B B Nb B B Nb B B Nb Nb B B Nb B B Nb B B Nb Nb B B Nb B B Nb B B Nb", "substrate_atoms": 36, "positions_from_the_learned_potential_A": [[0.0, 2.19, 6.96], [1.55, 13.13, 7.04], [0.0, 13.14, 9.16], [1.55, 2.19, 9.1], [3.1, 2.19, 11.31], [1.55, 13.14, 11.32], [0.01, 0.02, 13.5], [1.56, 2.19, 13.53], [0.06, 2.19, 15.74], [1.57, 0.02, 15.7], [3.08, 13.07, 17.79], [1.78, 2.19, 18.11], [0.0, 6.57, 6.96], [1.55, 4.37, 7.04], [0.0, 4.38, 9.16], [1.55, 6.57, 9.1], [3.1, 6.57, 11.31], [1.55, 4.38, 11.32], [0.01, 4.36, 13.5], [1.54, 6.56, 13.47], [3.06, 6.59, 15.6], [1.57, 4.36, 15.7], [3.09, 4.45, 17.78], [1.54, 6.58, 17.81], [0.0, 10.95, 6.96], [1.55, 8.75, 7.04], [0.0, 8.76, 9.16], [1.55, 10.95, 9.1], [3.1, 10.95, 11.31], [1.55, 8.76, 11.32], [3.08, 8.76, 13.48], [1.54, 10.95, 13.47], [3.06, 10.93, 15.6], [1.51, 8.76, 15.69], [2.97, 8.76, 17.9], [1.53, 10.94, 17.8], [2.43, 5.48, 37.84], [0.88, 3.83, 37.13], [2.43, 3.84, 36.19], [0.88, 5.48, 35.27], [2.43, 3.84, 34.38], [0.88, 3.84, 33.49], [2.43, 5.48, 32.61], [0.88, 3.84, 31.69], [2.43, 3.84, 30.73], [0.88, 5.48, 30.0], [2.43, 3.84, 28.14], [0.88, 5.48, 27.4], [2.43, 5.48, 26.44], [0.88, 3.84, 25.52], [2.43, 5.48, 24.65], [0.88, 5.48, 23.75], [2.42, 7.12, 22.84], [0.88, 5.46, 21.93], [2.43, 5.44, 21.06], [0.82, 7.08, 20.21], [2.43, 2.19, 37.84], [0.88, 0.55, 37.13], [2.43, 0.55, 36.19], [0.88, 2.19, 35.27], [2.43, 0.55, 34.38], [0.88, 0.55, 33.49], [2.43, 2.2, 32.61], [0.88, 0.55, 31.69], [2.43, 0.55, 30.73], [0.88, 2.2, 30.0], [2.43, 0.55, 28.14], [0.88, 2.2, 27.4], [2.43, 2.2, 26.44], [0.88, 0.55, 25.52], [2.44, 2.19, 24.66], [0.89, 2.19, 23.77], [2.44, 3.83, 22.87], [0.9, 2.19, 21.97], [2.47, 2.19, 21.08], [0.94, 3.78, 20.24], [2.43, 12.05, 37.84], [0.88, 10.4, 37.13], [2.43, 10.41, 36.19], [0.88, 12.05, 35.27], [2.43, 10.41, 34.38], [0.88, 10.41, 33.49], [2.43, 12.05, 32.61], [0.88, 10.41, 31.69], [2.43, 10.41, 30.73], [0.88, 12.05, 30.0], [2.43, 10.41, 28.14], [0.88, 12.05, 27.4], [2.43, 12.05, 26.44], [0.88, 10.41, 25.52], [2.43, 12.05, 24.65], [0.88, 12.05, 23.75], [2.44, 0.56, 22.87], [0.88, 12.07, 21.94], [2.43, 12.08, 21.06], [0.94, 0.6, 20.24], [2.43, 8.76, 37.84], [0.88, 7.12, 37.13], [2.43, 7.12, 36.19], [0.88, 8.76, 35.27], [2.43, 7.12, 34.38], [0.88, 7.12, 33.49], [2.43, 8.77, 32.61], [0.88, 7.12, 31.69], [2.43, 7.12, 30.73], [0.88, 8.77, 30.0], [2.43, 7.12, 28.14], [0.88, 8.77, 27.4], [2.43, 8.77, 26.44], [0.88, 7.12, 25.52], [2.43, 8.76, 24.64], [0.87, 8.76, 23.74], [2.42, 10.41, 22.84], [0.86, 8.76, 21.91], [2.39, 8.76, 21.01], [0.83, 10.45, 20.21]], "relaxed_positions_A": [[0.0, 2.19, 6.96], [1.55, 13.13, 7.04], [0.0, 13.14, 9.16], [1.55, 2.19, 9.1], [3.1, 2.19, 11.31], [1.55, 13.14, 11.32], [0.01, 0.02, 13.51], [1.57, 2.19, 13.52], [0.09, 2.19, 15.77], [1.59, 0.01, 15.71], [3.09, 13.02, 17.78], [1.82, 2.19, 18.2], [0.0, 6.57, 6.96], [1.55, 4.37, 7.04], [0.0, 4.38, 9.16], [1.55, 6.57, 9.1], [3.1, 6.57, 11.31], [1.55, 4.38, 11.32], [0.01, 4.36, 13.51], [1.55, 6.56, 13.49], [3.08, 6.59, 15.64], [1.59, 4.37, 15.71], [3.09, 4.5, 17.78], [1.53, 6.6, 17.85], [0.0, 10.95, 6.96], [1.55, 8.75, 7.04], [0.0, 8.76, 9.16], [1.55, 10.95, 9.1], [3.1, 10.95, 11.31], [1.55, 8.76, 11.32], [3.1, 8.76, 13.48], [1.55, 10.96, 13.49], [3.08, 10.92, 15.64], [1.52, 8.76, 15.71], [2.96, 8.76, 17.92], [1.53, 10.92, 17.85], [2.36, 5.48, 37.89], [0.81, 3.83, 37.19], [2.36, 3.83, 36.25], [0.81, 5.48, 35.32], [2.36, 3.83, 34.44], [0.81, 3.83, 33.54], [2.36, 5.48, 32.66], [0.81, 3.84, 31.75], [2.36, 3.84, 30.79], [0.81, 5.48, 30.05], [2.36, 3.84, 28.19], [0.81, 5.48, 27.46], [2.36, 5.48, 26.5], [0.81, 3.84, 25.58], [2.36, 5.48, 24.68], [0.81, 5.48, 23.8], [2.36, 7.12, 22.88], [0.81, 5.46, 21.96], [2.35, 5.45, 21.08], [0.74, 7.08, 20.24], [2.36, 2.19, 37.89], [0.81, 0.55, 37.19], [2.36, 0.55, 36.25], [0.81, 2.19, 35.32], [2.36, 0.55, 34.44], [0.81, 0.55, 33.54], [2.36, 2.19, 32.66], [0.81, 0.55, 31.75], [2.36, 0.55, 30.79], [0.81, 2.19, 30.05], [2.36, 0.55, 28.19], [0.81, 2.19, 27.46], [2.36, 2.19, 26.5], [0.81, 0.55, 25.58], [2.36, 2.19, 24.69], [0.82, 2.19, 23.8], [2.36, 3.83, 22.9], [0.83, 2.19, 21.98], [2.4, 2.19, 21.08], [0.86, 3.78, 20.26], [2.36, 12.05, 37.89], [0.81, 10.4, 37.19], [2.36, 10.4, 36.25], [0.81, 12.05, 35.32], [2.36, 10.4, 34.44], [0.81, 10.4, 33.54], [2.36, 12.05, 32.66], [0.81, 10.4, 31.75], [2.36, 10.4, 30.79], [0.81, 12.05, 30.05], [2.36, 10.4, 28.19], [0.81, 12.05, 27.46], [2.36, 12.05, 26.5], [0.81, 10.4, 25.58], [2.36, 12.05, 24.68], [0.81, 12.05, 23.8], [2.36, 0.56, 22.9], [0.81, 12.06, 21.96], [2.35, 12.08, 21.08], [0.86, 0.61, 20.26], [2.36, 8.76, 37.89], [0.81, 7.12, 37.19], [2.36, 7.12, 36.25], [0.81, 8.76, 35.32], [2.36, 7.12, 34.44], [0.81, 7.12, 33.54], [2.36, 8.76, 32.66], [0.81, 7.12, 31.75], [2.36, 7.12, 30.79], [0.81, 8.76, 30.05], [2.36, 7.12, 28.19], [0.81, 8.76, 27.46], [2.36, 8.76, 26.5], [0.81, 7.12, 25.58], [2.36, 8.76, 24.68], [0.81, 8.76, 23.79], [2.36, 10.41, 22.88], [0.79, 8.76, 21.95], [2.32, 8.76, 21.05], [0.74, 10.44, 20.24]], "largest_force_eV_per_A": 0.059}, "run_times": ["structure search with the learned potential PET-MAD and D3 (116 atoms): 129 s on 16 vCPUs (Intel Xeon).", "r²SCAN+rVV10 relaxation of a slab in our DFT code, 2 runs (36 to 116 atoms): 160 to 441 s each on 16 vCPUs (Intel Xeon).", "r²SCAN+rVV10 single point of a slab in our DFT code, 2 runs (36 to 116 atoms): 139 to 424 s each on 16 vCPUs (Intel Xeon).", "r²SCAN+rVV10 relaxation of a slab in our DFT code (80 atoms): 322 s on 16 vCPUs (Intel Xeon).", "r²SCAN+rVV10 single point of a slab in our DFT code (80 atoms): 477 s on 16 vCPUs (Intel Xeon)."]}